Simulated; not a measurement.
{"series": "CH3C(C)C(C)CH3* → 2 CH3CC* on CsCl-type RuSi(110)", "what_changes": "the layer that covers the face", "about": "These values are gathered from the members' own records, and the series may have further members that aren't given here. A pair of members is compared in the methods that have both. The methods disagree on it if two put it in opposite orders, each by more than any stated margin, and it's otherwise too close to tell if one is within that margin. Signs are counted likewise. A percentage is null where the mean size is within the margin. Agreement between methods doesn't show that they're right.", "quantities": [{"quantity": "the top above the reactants, in eV", "methods_and_checks": ["Plane-wave PAW DFT. rev-vdW-DF2 made the structures and vibrations, from starts that learned potentials proposed, and r²SCAN+rVV10, optB88-vdW and RPBE are single points on those structures. optB88-vdW is close kin to rev-vdW-DF2, so their agreement shows little. RPBE has no dispersion, so it binds large fragments too weakly, to the slab and to each other. A star marks what is adsorbed. Energies are electronic, with no zero-point energy unless they say so. PET-MAD ran with D3 dispersion. A covered cell keeps its whole layer, and no barrier to getting through that is counted. Against 15 barriers of small molecules on Ru, Rh, Ir and NiAl, derived from measurements (three are those of functionals that match molecular beams, one of them RPBE), the mean absolute error was 0.41 eV (46% of the mean size) in rev-vdW-DF2, 0.50 (55%) in r²SCAN+rVV10, 0.35 (39%) in optB88-vdW and 0.16 (18%) in RPBE. On average rev-vdW-DF2 put the 7 from the gas 0.56 eV (77%) too low, the 5 splittings on the surface 0.29 eV (31%) too low and the 3 recombinations 0.28 eV (22%) too high. In rev-vdW-DF2, 29 differences between them of over 0.2 eV (0.87 on average) were 58% off, and 86% had the right sign. So rev-vdW-DF2 missed our pass mark (0.2 eV and 25%, with differences under 50% off and 85% right in sign). RPBE met it. Trends between faces are barely tested. No measured case had a halogen, a precursor or a large ligand, or was on Mo or a silicide. That check is of clean faces. Among spectators only two values were checked, water's binding among O on Ru and CO's barrier to burning among O on Rh (with 0.44 of a layer, against the measured 0.5), and the mean absolute error was 0.18 eV (20% of the mean size) in rev-vdW-DF2, 0.33 (37%) in r²SCAN+rVV10, 0.18 (21%) in optB88-vdW and 0.27 (30%) in RPBE. These are too few for a pass."], "members": [{"member": "none", "rev-vdW-DF2": 1.86, "r²SCAN+rVV10": 1.98, "optB88-vdW": 1.82, "RPBE": 1.8}, {"member": "Si*, 14 in the cell, or 14.4 a nm²", "note": "Its own record lists doubts. ", "rev-vdW-DF2": 3.4, "r²SCAN+rVV10": 3.67, "optB88-vdW": 3.45, "RPBE": 3.13}], "agreement": {"margin": 0.05, "all methods but RPBE": {"on_each_member's_sign": {"agree": 2, "disagree": 0}, "on_each_pair's_order": {"agree": 1, "disagree": 0}}, "all methods": {"on_each_member's_sign": {"agree": 2, "disagree": 0}, "on_each_pair's_order": {"agree": 1, "disagree": 0}}, "r²SCAN+rVV10 against rev-vdW-DF2": {"on_each_member's_sign": {"agree": 2, "disagree": 0}, "on_each_pair's_order": {"agree": 1, "disagree": 0}, "mean_difference": 0.195, "mean_absolute_difference_as_percent_of_the_mean_size": 7.4, "mean_absolute_difference_in_changes_between_members_as_percent_of_their_mean_size": 9.7}, "optB88-vdW against rev-vdW-DF2": {"on_each_member's_sign": {"agree": 2, "disagree": 0}, "on_each_pair's_order": {"agree": 1, "disagree": 0}, "mean_difference": 0.005, "mean_absolute_difference_as_percent_of_the_mean_size": 1.7, "mean_absolute_difference_in_changes_between_members_as_percent_of_their_mean_size": 5.8}, "RPBE against rev-vdW-DF2": {"on_each_member's_sign": {"agree": 2, "disagree": 0}, "on_each_pair's_order": {"agree": 1, "disagree": 0}, "mean_difference": -0.165, "mean_absolute_difference_as_percent_of_the_mean_size": 6.3, "mean_absolute_difference_in_changes_between_members_as_percent_of_their_mean_size": 13.6}}}]}